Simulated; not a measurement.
{"property": "adsorption energy", "adsorbate": "CO", "adsorbate_name": "carbon monoxide", "adsorbate_formula": "CO", "surface": "α-quartz SiO₂(0001) with 9.7 geminal silanols per nm²", "series": ["Adsorption of light diatomic gases on α-quartz SiO₂(0001) with 9.7 geminal silanols per nm², changing the molecule", "Adsorption of CO on hydroxylated SiO₂, changing its form and face", "Adsorption of CO on α-quartz SiO₂(0001), changing how the surface is ended"], "definition": "The energy of the slab with one adsorbate, less those of the relaxed clean slab and the free adsorbate, so that a negative one means binding. It has no zero-point, thermal or spin–orbit term.", "method": "Plane-wave PAW DFT, with a dipole correction and Gaussian smearing of 0.01 eV, extrapolated to none. r²SCAN+rVV10 relaxed the slabs at a cutoff of 570 eV with the Γ point. rev-vdW-DF2, RPBE-D3, HSE06-D3 and ωB97M-V are self-consistent single points on those structures, at 510 eV (570 for ωB97M-V). D3 is the dftd3 library's, with zero damping for RPBE and Becke–Johnson damping for HSE06. The free adsorbate is in a box, at Γ. The DFT code's cutoffs are the middle of a smooth edge, and its single points have its search for lower electronic states. The slab's runs have no spin, and that with the adsorbate was tested for a magnetic state.", "slab": "The slab was cut from the bulk crystal, with five planes of Si. Its lowest layers are held at the bulk's places, and their cut bonds are capped with OH. Its top was annealed with the learned potential PET-MAD-S 1.6, and r²SCAN+rVV10 then chose among several forms. Its cell has 35 Si, 84 O and 28 H, and one adsorbate on one side, which is 0.70 per nm².", "search": "The learned potential PET-MAD with D3 proposed poses from 80 starts and 24 further moves. DFT took a few steps in 10 trials, and went on to relax 4. The search was for the whole molecule, and didn't look for its reactions, whose products may lie much lower. Starts were put in contact, so a barrier may lie between the gas and a structure here.", "known_errors": "Against 14 measured energies of small molecules on hydroxylated silica, r²SCAN+rVV10 failed our check. It missed them by 0.51 eV on average (95% of their mean), mostly binding too strongly, and changes between like cases by 0.30 eV (326%). The other methods' errors in the energies were 83% in rev-vdW-DF2, 78% in RPBE-D3, 101% in HSE06-D3 and 93% in ωB97M-V. All but one of those cases set a powder against the best site of a small patch of glass, which has deep hollows and strained Si. They leave out additions across a Si–O bond, by a rule made after the first results. On quartz, the one crystal, r²SCAN+rVV10's error was 5%. In 76 adsorptions of molecules on silicon and, less often, its oxide and nitride, mostly weak ones, the mean differences from our values corrected to CCSD(T) were 8% (0.05 eV) for r²SCAN+rVV10, 10% for rev-vdW-DF2, 12% for ωB97M-V, 15% for RPBE-D3 and 17% for HSE06-D3. In 70 random cases, two searches that were at least as thorough as this one differed by over 0.05 eV in five (by up to 1.2 eV, or about 50%), and in a sixth only one of them found a minimum with the molecule whole. So a lower structure is missed in a few per cent or more. In 25 cases, 1.3 to 2 times the area moved the energy by 0.02 eV on average (1%), and 0.19 at most. In 27 cases on nine crystalline faces, a slab half as thick again moved it by 0.01 eV on average (1%) and 0.08 at most, but on rutile TiO₂(110) the thickness moved it by up to 0.3 eV (12%).", "adsorption_energy_eV": {"r²SCAN+rVV10": -0.17, "rev-vdW-DF2": -0.13, "RPBE-D3": -0.14, "HSE06-D3": -0.16, "ωB97M-V": -0.17}, "agreement": "The 5 functionals agree on the sign. They span 0.04 eV, or 24% of r²SCAN+rVV10's value.", "in_r²SCAN+rVV10": {"geometry": {"about": "A bond here is a distance within 0.4 Å of the sum of two covalent radii, or 0.3 Å with H.", "binding": "No atom of it is within bonding distance of the surface, and it has no ordinary hydrogen bond.", "pair_that_comes_nearest_to_a_bond_ang": {"adsorbate C to surface Si": 3.58}, "height_of_its_lowest_C_over_the_outermost_O_ang": 1.9, "its_most_changed_bonds_free_and_adsorbed_ang": {"C–O": [[1.126, 1.125]]}, "largest_move_in_the_slab_but_for_H_ang": {"O": 0.03}, "shortest_distance_to_its_periodic_images_ang": 12.36}, "parts_of_the_energy_eV": {"straining_the_slab": 0.0, "straining_the_adsorbate": 0.0, "joining_the_two_in_those_shapes": -0.17}, "rVV10's_term_within_the_whole_eV": -0.09, "bader_charges_e": {"net_on_the_adsorbate's_atoms": 0.01}, "dipole_of_the_free_adsorbate_debye": 0.18, "shift_of_the_vacuum_level_on_adsorption_eV": -0.03, "vibrations": {"about": "Harmonic and unscaled. The slab is fixed. Modes against the surface are rough, and those under 100 cm⁻¹ aren't listed.", "free_per_cm": [2196], "adsorbed_per_cm": [2200, 108], "change_of_zero_point_energy_on_adsorption_eV": 0.02}, "structure": {"about": "In Å, from the slab's nearest atom, with z along the outward normal.", "cell_ang": [[12.878, 0.0, 0.0], [-6.439, 11.153, 0.0], [0.0, 0.0, 26.0]], "adsorbate": ["C -0.12 -2.40 1.81", "O -0.51 -1.98 2.78"], "nearest_atoms_of_the_slab": ["H 0.00 0.00 0.00", "H 2.21 -2.81 -0.05", "H 0.94 -4.76 0.04", "H -2.38 -1.24 -0.09", "O -2.71 -2.99 0.03", "O 0.95 0.19 0.03", "O -0.54 -3.00 -1.48", "O -1.97 -0.36 -0.27", "O 1.90 -4.59 0.04", "O 2.63 -1.95 -0.26", "O -1.06 -5.15 -0.26", "Si -1.79 -3.90 -0.98", "Si 1.88 -0.71 -0.98"]}}, "orbital_levels_from_the_vacuum_eV": {"about": "A thin slab's edges differ from a thick crystal's, and may be those of either face. An empty level within 1.2 eV of the vacuum is left out.", "r²SCAN+rVV10": {"clean_slab_over_the_whole_zone": {"highest_filled": -8.37, "lowest_empty": -1.91}, "free_adsorbate": {"highest_filled": -9.43, "lowest_empty": -1.61}, "with_the_adsorbate_on_the_mesh": {"highest_filled": -8.35, "lowest_empty": -1.93, "shares_of_those_on_the_adsorbate": [0.0, 0.72]}}, "HSE06": {"clean_slab_over_the_whole_zone": {"highest_filled": -9.29, "lowest_empty": -1.64}, "free_adsorbate": {"highest_filled": -10.32}, "with_the_adsorbate_on_the_mesh": {"highest_filled": -9.28, "lowest_empty": -1.61, "shares_of_those_on_the_adsorbate": [0.0, 0.01]}}}, "runs_below": "They are those on the slab with its adsorbate, and any that ran out of memory. The references' had like inputs, and are left out with their warnings. The first steps were stopped after six on purpose, which the DFT code can call a failure.", "run_times": ["search for poses with the learned potential PET-MAD-S 1.6.0 and D3 (149 atoms): 1,832 s on 16 vCPUs (AMD EPYC).", "r²SCAN+rVV10 first steps from several poses in the DFT code, 3 runs (149 atoms): 171 to 401 s each on 8 vCPUs (AMD EPYC).", "r²SCAN+rVV10 relaxation, 4 runs (149 atoms): 64 to 195 s each on 8 vCPUs (AMD EPYC, Intel Xeon).", "r²SCAN+rVV10 forces at displaced structures, for vibrations, in the DFT code (149 atoms): 349 s on 8 vCPUs (AMD EPYC).", "r²SCAN+rVV10 single point (149 atoms): 220 s on 8 vCPUs (AMD EPYC).", "rev-vdW-DF2 and RPBE single points (149 atoms): 46 s on 8 vCPUs (AMD EPYC).", "HSE06 single point (149 atoms): 14 s on one H200.", "ωB97M-V single point (149 atoms): 24 s on one H100."]}